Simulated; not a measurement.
{"formula": "Y4GeAs3", "space_group": "Pm-3m", "property": "Bader charges", "method": {"name": "r²SCAN, with Bader's analysis of the density", "program": "our DFT code", "known_error": "In our tests on over 100 crystals, our DFT code's and VASP's mean charges of an element differed by 0.01 e in the median, and by about 0.3 e at most, in perchlorates, where our DFT code's match a calculation with all the electrons."}, "notes": ["Sites are numbered by element in the order of the structure's list, and are given only where an element's atoms differ by 0.05 e or more.", "A Bader charge is not an oxidation state: in a salt it's usually smaller, and in an alloy it also counts how the atoms share the space.", "Our own script averages the atoms' charges, and gives any maximum of the density on a bond between two like atoms of a non-metal or metalloid to those atoms.", "Electrons between the atoms, as in an electride, count as an atom's unless the density has a maximum there."], "values": {"mean_charges_e": {"Y": 1.78, "Ge": -1.72, "As": -1.8}, "charges_of_unlike_sites_e": {"Y1": 1.84, "Y2": 1.76}, "mean_basin_volumes_Å3": {"Y": 15.9, "Ge": 33.8, "As": 33.8}}, "structure": {"cell": {"a": 5.835}, "sites": [["Y", "1a", 0, 0, 0], ["Y", "3c", 0, 0.5, 0.5], ["Ge", "1b", 0.5, 0.5, 0.5], ["As", "3d", 0.5, 0, 0]], "relaxed_in": "r²SCAN", "starting_structure": "a calculated one from the Alexandria database"}, "ground_state": {"method": "r²SCAN", "program": "our DFT code", "energy_above_hull_meV_per_atom": 60, "magnetic_order": "none"}, "run_times": {"this_property": ["Our DFT code, r²SCAN single point with Bader charges (8 atoms, 500 k-points): 13 s on 4 vCPUs (AMD EPYC)."]}}